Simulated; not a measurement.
{"formula": "BaMg", "space_group": "Imma", "property": "relaxed structure and formation energy", "method": {"name": "r²SCAN", "program": "dft", "known_error": "On alloys and other crystals with few anions or none in our tests, it missed measured formation enthalpies by 0.05 eV per atom and volumes by 1.5% on average. Its competing phases and elements may have used any of our builds. Put on one zero, their energies agreed within 0.13 meV per atom in nine of ten, but about one magnetic run in fifty ended in another state."}, "notes": ["A learned potential took the relaxation's first steps, and DFT finished it. No distortion of lower symmetry was looked for, except any that an order of spins or orbitals brings, so the crystal may be unstable against one.", "The hull is built from a list of measured and predicted phases of these elements, in the same method. Most of those were relaxed by a learned potential and then loosely by DFT, which in a few left the potential's cell as it was.", "The states at the Fermi level are averaged over about 0.1 eV.", "The formation energy is relative to bcc Ba and hcp Mg."], "values": {"formation_energy_eV_per_atom": -0.026, "energy_above_hull_meV_per_atom": 46, "cohesive_energy_eV_per_atom": 1.9, "band_gap_eV": 0.0, "states_at_fermi_level_per_eV_per_atom": 1.04, "unenhanced_sommerfeld_coefficient_mJ_per_K2_per_mol_of_atoms": 2.45, "density_g_per_cm3": 3.27, "volume_Å3_per_atom": 41.08, "magnetic_order": "none", "dimensions_of_bonding": 3, "is_polar": false, "nearest_neighbours_Å": {"Mg–Mg": 3.06, "Ba–Mg": 3.85}, "neighbours": {"Ba": "8 Mg (4 at 3.85, 2 at 3.86 and 2 at 4.37 Å) and 6 Ba (2 at 3.98, 2 at 4.16 and 2 at 4.37 Å)", "Mg": "2 Mg at 3.06 Å (86° apart) and 8 Ba (4 at 3.85, 2 at 3.86 and 2 at 4.37 Å) [2 more Mg at 4.16 Å]"}, "lowest_mixture_of_other_formulas": [{"formula": "BaMg2", "space_group": "P6_3/mmc", "share_of_atoms": 0.75, "formation_energy_eV_per_atom": -0.097, "structure_is_from": "the Materials Project"}, {"formula": "Ba", "share_of_atoms": 0.25}], "energy_above_that_mixture_meV_per_atom": 46}, "structure": {"cell": {"a": 4.164, "b": 6.271, "c": 12.584}, "sites": [["Ba", "4e", 0, 0.25, 0.0973], ["Mg", "4e", 0, 0.25, 0.6611]], "relaxed_in": "r²SCAN", "before_relaxation": {"source": "a calculated one from the Alexandria database", "space_group": "Imma", "cell": {"a": 4.182, "b": 6.241, "c": 12.578}, "sites": [["Ba", "4e", 0, 0.25, 0.0992], ["Mg", "4e", 0, 0.25, 0.6587]]}}, "notes_on_the_results": {"notes": ["Another structure of this formula, one built by analogy with a form of BaZn, in space group Pm-3m, lies 27 meV per atom below the crystal. That structure has a formation energy of −0.053 eV per atom and 41.9 Å³ per atom, and is listed with 2 atoms in its primitive cell. On its own mesh of k-points, that structure's gap is zero in r²SCAN.", "No lower state came from starting with parallel or opposed spins. The first, coarse run had moments, which died in the relaxation."]}, "run_times": {"relaxation_and_ground_state": ["The learned potential PET-MAD, first guess at the structure, which DFT may not use (4 atoms): 12 s on 4 vCPUs (AMD EPYC).", "r²SCAN single point, 8 runs: from 8 s (4 atoms, 192 k-points, light settings) to 38 s (4 atoms, 192 k-points, spin-polarised, light settings) on 4 vCPUs (Intel Xeon), summing to 2.9 min.", "r²SCAN single point, 2 runs (8 atoms, 120 k-points, spin-polarised, light settings): 5 to 6 s each on 16 vCPUs (AMD EPYC).", "r²SCAN relaxation, 3 runs (4 atoms, 6 steps): from 9 s (243 k-points, spin-polarised) to 20 s (1,280 k-points) on 16 vCPUs, summing to 46 s.", "r²SCAN single point with band energies (4 atoms, 320 k-points, bands at 210 k-points): 18 s on 4 vCPUs (Intel Xeon).", "Together these used 29 vCPU-minutes."]}}